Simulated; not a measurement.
{"series": "Capture at the levels of P_Si–v_O in α-quartz SiO₂", "what_changes": "the charge", "about": "These values are gathered from the members' own records, and the series may have further members that aren't given here. A pair of members is compared in the methods that have both. The methods disagree on it if two put it in opposite orders, each by more than any stated margin, and it's otherwise too close to tell if one is within that margin. Signs are counted likewise. A percentage is null where the mean size is within the margin. Agreement between methods doesn't show that they're right.", "quantities": [{"quantity": "the level above the valence band, in eV", "methods_and_checks": ["DFT, in supercells of 120 to 224 sites, with the screened hybrid HSE06, r²SCAN with 1/ε∞ of exact exchange (DD-r²SCAN), the middle-range hybrid HISS and plain r²SCAN. Each has its own band edges and its own curves, along the line between the two charges' minima. A small v is a vacancy. HSE06's levels passed their lab check, missing 55 measured ones, mostly in Si, Ge and GaN, by 0.13 eV on average (10% of the gap), while HISS's and r²SCAN's failed it. HSE06's differences within a host missed by 0.14 eV, nearly their own mean size, its only three in oxides were about 0.4 eV too shallow, and no gate oxide or silicon nitride was checked."], "members": [{"member": "(+1/0)", "note": "Its own record has further notes.", "HSE06": 5.57, "DD-r²SCAN": 7.3, "HISS": 6.41, "r²SCAN": 4.6}, {"member": "(0/-1)", "note": "Its own record has further notes.", "HSE06": 6.13, "DD-r²SCAN": 8.1, "HISS": 7.02, "r²SCAN": 5.3}], "agreement": {"margin": 0.03, "all methods": {"on_each_member's_sign": {"agree": 2, "disagree": 0}, "on_each_pair's_order": {"disagree": 0}}, "DD-r²SCAN against HSE06": {"on_each_member's_sign": {"agree": 2, "disagree": 0}, "on_each_pair's_order": {"disagree": 0}, "mean_difference": 1.85, "mean_absolute_difference_as_percent_of_the_mean_size": 31.6, "mean_absolute_difference_in_changes_between_members_as_percent_of_their_mean_size": 42.9}, "HISS against HSE06": {"on_each_member's_sign": {"agree": 2, "disagree": 0}, "on_each_pair's_order": {"disagree": 0}, "mean_difference": 0.865, "mean_absolute_difference_as_percent_of_the_mean_size": 14.8, "mean_absolute_difference_in_changes_between_members_as_percent_of_their_mean_size": 8.9}, "r²SCAN against HSE06": {"on_each_member's_sign": {"agree": 2, "disagree": 0}, "on_each_pair's_order": {"disagree": 0}, "mean_difference": -0.9, "mean_absolute_difference_as_percent_of_the_mean_size": 15.4, "mean_absolute_difference_in_changes_between_members_as_percent_of_their_mean_size": 25.0}}}, {"quantity": "the mean of the two charges' relaxation energies, in eV", "methods_and_checks": ["DFT, in supercells of 120 to 224 sites, with the screened hybrid HSE06, r²SCAN with 1/ε∞ of exact exchange (DD-r²SCAN), the middle-range hybrid HISS and plain r²SCAN. Each has its own band edges and its own curves, along the line between the two charges' minima. A small v is a vacancy. These missed their lab check: 20 in HSE06, mostly in GaN, were too large by 0.17 eV on average (53% of their mean), as an offset and not a factor, though changes within a host were good to 28%."], "members": [{"member": "(+1/0)", "note": "Its own record has further notes. HSE06's and r²SCAN's rest on an extended curve.", "HSE06": 2.24, "DD-r²SCAN": 2.47, "HISS": 2.36, "r²SCAN": 2.19}, {"member": "(0/-1)", "note": "Its own record has further notes.", "HSE06": 1.45, "DD-r²SCAN": 1.51, "HISS": 1.53, "r²SCAN": 1.41}], "agreement": {"margin": 0.03, "all methods": {"on_each_member's_sign": {"agree": 2, "disagree": 0}, "on_each_pair's_order": {"disagree": 0}}, "DD-r²SCAN against HSE06": {"on_each_member's_sign": {"agree": 2, "disagree": 0}, "on_each_pair's_order": {"disagree": 0}, "mean_difference": 0.145, "mean_absolute_difference_as_percent_of_the_mean_size": 7.9, "mean_absolute_difference_in_changes_between_members_as_percent_of_their_mean_size": 21.5}, "HISS against HSE06": {"on_each_member's_sign": {"agree": 2, "disagree": 0}, "on_each_pair's_order": {"disagree": 0}, "mean_difference": 0.1, "mean_absolute_difference_as_percent_of_the_mean_size": 5.4, "mean_absolute_difference_in_changes_between_members_as_percent_of_their_mean_size": 5.1}, "r²SCAN against HSE06": {"on_each_member's_sign": {"agree": 2, "disagree": 0}, "on_each_pair's_order": {"disagree": 0}, "mean_difference": -0.045, "mean_absolute_difference_as_percent_of_the_mean_size": 2.4, "mean_absolute_difference_in_changes_between_members_as_percent_of_their_mean_size": 1.3}}}, {"quantity": "the classical barrier to capturing an electron, in eV, where the level is in the gap and the curves give one under 2.5", "methods_and_checks": ["DFT, in supercells of 120 to 224 sites, with the screened hybrid HSE06, r²SCAN with 1/ε∞ of exact exchange (DD-r²SCAN), the middle-range hybrid HISS and plain r²SCAN. Each has its own band edges and its own curves, along the line between the two charges' minima. A small v is a vacancy. These missed their lab check: half of 16 in HSE06 were 0.12 to 2.3 eV where the measured activation energy is under 0.09, so a high one doesn't show that the real capture is slow."], "members": [{"member": "(+1/0)", "note": "Its own record has further notes. HSE06's, DD-r²SCAN's, HISS's and r²SCAN's rest on an extended curve.", "HSE06": 0.0, "DD-r²SCAN": 0.05, "HISS": 0.0, "r²SCAN": 0.01}, {"member": "(0/-1)", "note": "Its own record has further notes.", "HSE06": 0.01, "HISS": 0.02, "r²SCAN": 0.0}]}]}